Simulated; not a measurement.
{"formula": "CaBO2(OH)", "space_group": "P2_1/c", "property": "Seebeck coefficient against doping and temperature", "of": {"carriers": "holes"}, "method": {"name": "Boltzmann equation at a constant relaxation time, on HSE06's bands with spin–orbit coupling, as our own script fitted them to its levels and r²SCAN's", "program": "The DFT code and BoltzTraP2 26.3.1", "known_error": "In our only tests with gaps over 1 eV in r²SCAN, on three oxides and TiCoSb, whose gaps reach 2.2 eV, it fell short of all 14 measured coefficients, typically by a third. Our checks add no k-points between the lines that a note describes, so a value can occasionally be off by several times what they show, above all where many bands cross near an edge, as in a supercell."}, "notes": ["Each mass is that of one parabolic band with as many holes and the same conductivity or Seebeck coefficient.", "While one sign of carrier conducts, the coefficient depends on how the relaxation time changes with energy, and not on its length. The second set of values has scattering in proportion to the density of states, which in doped crystals missed measurements by more, nearly always falling short, and sometimes had the wrong sign.", "Doping only moves the Fermi level in the static crystal's bands, which is crude at 10²¹ per cm³. Phonon drag and polarons are left out, and whether the crystal can be so doped or so heated isn't calculated.", "The remaining notes are on the crystal's structure and ground state.", "The gap in r²SCAN is typically 20 to 30% too narrow, by our tests."], "caution": "Some of these results are doubtful; see the notes after them.", "structure": {"cell": {"a": 3.549, "b": 9.538, "c": 8.035, "beta": 110.96}, "sites": [["Ca", "4e", 0.0787, 0.0073, 0.2881], ["H", "4e", 0.2032, 0.7379, 0.6481], ["B", "4e", 0.2886, 0.2369, 0.0748], ["O", "4e", -0.0085, 0.1679, 0.9318], ["O", "4e", 0.3104, 0.1204, 0.5738], ["O", "4e", 0.4793, 0.6534, 0.2903]], "relaxed_in": "r²SCAN", "starting_structure": "a calculated one from the Materials Project"}, "values": {"net_doping_per_cm3": [1e+18, 1e+19, 1e+20, 1e+21], "seebeck_coefficient_microvolt_per_K": {"300 K": [734, 536, 339, 156], "600 K": [802, 604, 406, 209], "900 K": [828, 629, 431, 231]}, "seebeck_coefficient_with_scattering_by_density_of_states_microvolt_per_K": {"300 K": [688, 490, 293, 110], "600 K": [766, 568, 370, 177], "900 K": [806, 607, 409, 213]}, "seebeck_coefficient_by_axis_microvolt_per_K": {"best conducting": {"300 K": [742, 543, 346, 163], "600 K": [807, 609, 410, 212], "900 K": [827, 629, 430, 230]}, "second": {"300 K": [717, 519, 322, 136], "600 K": [788, 589, 391, 196], "900 K": [824, 626, 428, 230]}, "third": {"300 K": [713, 515, 317, 125], "600 K": [793, 595, 397, 206], "900 K": [854, 655, 457, 265]}}, "conductivity_over_relaxation_time_1e18_per_ohm_m_s": {"300 K": [0.0081, 0.081, 0.81, 7.8], "600 K": [0.0068, 0.068, 0.67, 6.4], "900 K": [0.0054, 0.054, 0.54, 5.2]}, "conductivity_over_relaxation_time_by_axis_1e18_per_ohm_m_s": {"best conducting": {"300 K": [0.018, 0.18, 1.8, 17], "600 K": [0.015, 0.15, 1.5, 15], "900 K": [0.013, 0.13, 1.2, 12]}, "second": {"300 K": [0.006, 0.059, 0.59, 5.2], "600 K": [0.0043, 0.043, 0.42, 3.9], "900 K": [0.0033, 0.033, 0.33, 3.1]}, "third": {"300 K": [0.00087, 0.0087, 0.086, 0.75], "600 K": [0.00061, 0.0061, 0.061, 0.55], "900 K": [0.00051, 0.0051, 0.051, 0.48]}}, "fermi_level_below_the_valence_band_top_eV": {"300 K": [-0.16, -0.1, -0.04, 0.04], "600 K": [-0.37, -0.25, -0.13, 0.0], "900 K": [-0.61, -0.43, -0.25, -0.06]}, "conductivity_mass_in_electron_masses": {"300 K": [3.5, 3.5, 3.5, 3.6], "600 K": [4.2, 4.2, 4.2, 4.4], "900 K": [5.2, 5.2, 5.2, 5.5]}, "seebeck_mass_in_electron_masses": {"300 K": [6.5, 6.5, 6.5, 6.4], "600 K": [5.5, 5.5, 5.4, 5.2], "900 K": [4.4, 4.4, 4.4, 4.2]}, "highest_power_factor_over_relaxation_time_1e10_W_per_m_K2_s": {"300 K": 19, "600 K": 28, "900 K": 28}, "doping_at_that_power_factor_per_cm3": {"300 K": 1e+21, "600 K": 1e+21, "900 K": 1e+21}, "seebeck_coefficient_at_that_power_factor_microvolt_per_K": {"300 K": 156, "600 K": 209, "900 K": 231}, "gap_of_these_bands_eV": 6.84}, "ground_state": {"method": "r²SCAN", "program": "dft", "energy_above_hull_meV_per_atom": 0, "magnetic_order": "none"}, "notes_on_the_results": {"notes": ["The bands are r²SCAN's, corrected by a fit to HSE06's own levels at 39 k-points. Near the edges the fit misses a point that is left out of it by about 4 meV, on average.", "The bands have a gap of 6.84 eV, against a gap of 5.69 eV in r²SCAN with spin–orbit coupling.", "Within 0.3 eV of their top, the valence bands have maxima at Γ (one valley), at the zone-boundary point k = (0, 0.5, 0) (one valley, 0.09 eV lower) and at Γ (one valley, 0.30 eV lower). Here k is in the reciprocal axes of the conventional cell. Valleys with a barrier of under 15 meV between them count as one. Where two bands cross, the interpolation can make the crossing look like a valley.", "The sums count the calculated bands' states within 1.2 eV of the band edges, with BoltzTraP2's limit on the Fermi function's argument (fd._FD_XMAX) set to 60. For the second set, our script finds the mean squared velocity at each energy in bins of 0.005 meV, on up to eight randomly shifted k-meshes.", "BoltzTraP2 interpolated the bands from 704 k-points that symmetry leaves distinct, and misses further points near the edges by about 1 meV. The crystal's lattice planes lie up to 9.5 Å apart, so each k-point near a band edge was put on a line of 12 across the zone, at right angles to those planes. As a check, the sums were repeated with lines of half as many, and with a Fourier series that is smoother from one line to the next, each time with other random shifts. That changes the given tables of Seebeck coefficients and conductivities by 5% or less, with a coefficient's size taken as at least 86 μV/K and at most 500.", "The values without an axis are for grains of all orientations side by side. In so low a symmetry the axes are the conductivity's principal ones, which are found anew at each doping and temperature. It can conduct under 5% as well along the third as it does at best, so the coefficient there is of little use.", "The highest power factor is sought among the dopings of 10¹⁷ to 10²¹ per cm³ that give the coefficient the carriers' own sign, and leave the Fermi level within 0.5 eV of the gap. At 300, 600 and 900 K it is still rising at one of those limits.", "The remaining notes are on the crystal's structure and ground state.", "Learned potentials relaxed some other structures of this formula and put them higher, and DFT didn't calculate them, so one may still be lower."]}, "run_times": {"this_property": ["r²SCAN+SOC single point with band energies, 6 runs (24 atoms, 40 k-points): from 16 s (bands at 9 k-points) to 55 s (bands at 93 k-points) on 16 vCPUs (AMD EPYC), summing to 3.3 min.", "Gaussian-process model of a hybrid's correction to the bands, 3 runs: 2 to 3 s each on 4 vCPUs (AMD EPYC), summing to 7 s.", "HSE06+SOC single point with band energies, 2 runs (24 atoms, 20 k-points, light settings): 1.8 min (bands at 12 k-points) and 2.2 min (bands at 18 k-points) on 16 vCPUs (AMD EPYC).", "r²SCAN+SOC single point with band energies, 4 runs (24 atoms, 40 k-points, bands at 111 k-points): 94 s to 2.3 min each on 16 vCPUs (Intel Xeon), summing to 7.6 min.", "BoltzTraP2, band interpolation and Boltzmann transport, 3 runs (24 atoms, 14 bands): from 31 s (704 irreducible k-points) to 40 s (417 irreducible k-points) on 4 vCPUs (AMD EPYC), summing to 1.8 min.", "BoltzTraP2, band interpolation and search for valleys (24 atoms, 14 bands, 266 irreducible k-points): 5 s on 4 vCPUs (AMD EPYC).", "Together these used 4.1 vCPU-hours."]}}